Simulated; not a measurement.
{"material": "Al₃Sc(111) on Mg-ended KMgF₃(001) (cubic perovskite structure)", "family": "metal films on oxides and halides", "design": {"metal": "Al3Sc(111)", "substrate": "KMgF3(001):Mg"}, "interface": "Al₃Sc(111) on Mg-ended KMgF₃(001) (cubic perovskite structure)", "metal_structure": "L1₂", "model": "A clean film on a clean face, at 0 K. It is strained to a common cell with at least six of its atoms to a layer, and never to a smaller one or a multiple of that, even where the two lattices match, so it usually meets the face at many different sites. The work of adhesion is the work to part them, or twice the metal's surface energy if that is less. The contact angle follows from it by the Young–Dupré equation.", "method": "r²SCAN+rVV10 with PAW at 450 eV, in the DFT code. The learned potential PET-MAD searched for the face's reconstruction and the film's placing, and DFT relaxed the lowest that it found, with the ceramic's lower half held and the film's outer layers rigid. There is no dipole correction. Each material's crystal and surface energy, and an insulator's band edges, were calculated once beforehand, and aren't among this design's timed runs.", "check_against_measurements": {"summary": "The work of adhesion was compared with published wetting, mostly read at second hand (Harding 1970, Ogino 1973, Li 1992, Gladkikh 2015, and others). Nearly all is of liquid drops, whose works were divided by 0.78, the median ratio of the liquids' measured tensions to the calculated surface energies. On 46 pairs, changes were 0.73 J/m² off, against 0.84 for predicting none, but changes of substrate alone were no better than predicting none, and Fe, Co and Ni on silica came out about 1 J/m² too low. So the least change is supported only for a change of metal. A single contact angle, fitted to all pairs, does better, at 0.60. Pairs that reacted in the laboratory were left out, though some are allowed here, such as Ti on MgO. The angle was not scored, and the height and the barrier are unchecked. Three pairs that were found later, on Y₂O₃ and BaTiO₃, were missed by 0.4 to 0.6 J/m², and leave those figures nearly as they are. Only 16 of the listed crystals were compared, so the rest are unchecked, as are films of Sb, Bi and compounds.", "properties": {"work of adhesion": {"bar": "missed, with an error in a change of 0.73 J/m² where at most 0.45 was allowed, and 73% of signs right where 80% were needed", "least_change_taken_as_resolved": "0.8 J/m²"}}, "failed": {"a work of adhesion's change between two substrates": "an error in a change of 0.68 J/m², against a bar of 0.45 and 0.60 for predicting no change"}}, "known_limit": "The work to part is the strained film's, while the metal's surface energy is the unstrained one. The contact angle, the cap on the work of adhesion and any interface energy therefore mix the two, and may be biased where the strain changes the film's area by over 5%, as it does in this cell. The size of that bias wasn't calculated.", "warnings": ["This face's ending names its highest atoms, or an ionic crystal's highest cation, which needn't make up its whole outer plane.", "The film is perfectly ordered, and none of its elements is let gather at a face. Its contact angle is only formal."], "work_of_adhesion_J_per_m2": 0.54, "work_to_part_J_per_m2": 0.54, "work_to_part_before_sides_relax_J_per_m2": 0.97, "work_to_part_by_PET_MAD_J_per_m2": 0.42, "given_back_as_sides_relax_J_per_m2": {"film": 0.2, "ceramic": 0.24}, "contact_angle_degrees": 130, "metal_surface_energy_J_per_m2": 1.5, "ceramic_surface_energy_mean_of_both_faces_J_per_m2": 0.71, "first_layer_above_highest_ceramic_atom_angstrom": 2.39, "first_layer_to_nearest_ceramic_atom": {"Al–K": {"least_angstrom": 5.03, "mean_angstrom": 5.25, "film_atoms": 9, "film_atoms_near_the_least": 8, "near_means_within_angstrom": 0.35}, "Al–F": {"least_angstrom": 3.05, "mean_angstrom": 3.32, "film_atoms": 9, "film_atoms_near_the_least": 7, "near_means_within_angstrom": 0.35}, "Al–Mg": {"least_angstrom": 3.03, "mean_angstrom": 3.38, "film_atoms": 9, "film_atoms_near_the_least": 5, "near_means_within_angstrom": 0.35}, "Sc–K": {"least_angstrom": 4.83, "mean_angstrom": 4.92, "film_atoms": 3, "film_atoms_near_the_least": 3, "near_means_within_angstrom": 0.35}, "Sc–F": {"least_angstrom": 2.18, "mean_angstrom": 2.22, "film_atoms": 3, "film_atoms_near_the_least": 3, "near_means_within_angstrom": 0.35}, "Sc–Mg": {"least_angstrom": 3.17, "mean_angstrom": 3.24, "film_atoms": 3, "film_atoms_near_the_least": 3, "near_means_within_angstrom": 0.35}}, "in_the_top_angstrom_of_a_cell_of_the_bare_face": "2 F and 1 Mg", "area_angstrom2": 78.5, "film_principal_strains": [-0.0288, -0.0654], "angle_as_laid_between_film_shortest_in_plane_bond_and_face_shortest_repeat_degrees": 14.0, "k_mesh": [5, 2, 1], "electron_barrier_with_HSE06_edges_eV": 3.95, "ceramic_HSE06_gap_on_its_mesh_eV": 9.72, "barrier_range_over_the_middle_atoms_eV": 0.29, "barrier_definition": "The bulk's HSE06 conduction edge, lined up on the electrostatic potential at the slab's middle atoms, less the slab's r²SCAN+rVV10 Fermi level. The range is the span of those atoms' line-ups. That span is between single sites of a thin, relaxed slab, and isn't the mean's error. In 173 test designs the innermost atoms alone moved the mean by at most about 0.25 eV.", "bulk_HSE06_and_r2SCAN_edges_seconds_on_16_CPUs": 21, "crystals": ["KMgF₃ is indexed in Pm-3m, with a = 3.962 Å, as DFT relaxed it. It started from the Crystallography Open Database's entry 9006966, which PET-MAD relaxed first.", "Al₃Sc is indexed in Pm-3m, with a = 4.079 Å, as DFT relaxed it. It started from the Materials Project's entry mp-2121, which PET-MAD relaxed first."], "structure_relaxed_by_PET_MAD": {"cell_angstrom": [[3.962, 3.962, 0.0], [-11.886, 7.924, 0.0], [0.0, 0.0, 31.061]], "elements": ["K", "K", "K", "K", "K", "F", "F", "F", "F", "F", "Mg", "Mg", "Mg", "Mg", "Mg", "F", "F", "F", "F", "F", "F", "F", "F", "F", "F", "K", "K", "K", "K", "K", "F", "F", "F", "F", "F", "Mg", "Mg", "Mg", "Mg", "Mg", "F", "F", "F", "F", "F", "F", "F", "F", "F", "F", "K", "K", "K", "K", "K", "F", "F", "F", "F", "F", "Mg", "Mg", "Mg", "Mg", "Mg", "F", "F", "F", "F", "F", "F", "F", "F", "F", "F", "Al", "Al", "Al", "Al", "Al", "Al", "Al", "Al", "Al", "Sc", "Sc", "Sc", "Al", "Al", "Al", "Al", "Al", "Al", "Al", "Al", "Al", "Sc", "Sc", "Sc", "Al", "Al", "Al", "Al", "Al", "Al", "Al", "Al", "Al", "Sc", "Sc", "Sc", "Al", "Al", "Al", "Al", "Al", "Al", "Al", "Al", "Al", "Sc", "Sc", "Sc"], "positions_angstrom": [[-7.924, 7.924, 5.567], [-3.962, 3.962, 5.567], [-3.962, 7.924, 5.567], [-11.886, 7.924, 5.567], [0.0, 3.962, 5.567], [-5.943, 9.905, 5.5], [-1.981, 5.943, 5.5], [-5.943, 5.943, 5.5], [1.981, 1.981, 5.5], [-1.981, 1.981, 5.5], [-5.943, 9.906, 7.466], [-1.981, 5.943, 7.466], [-5.943, 5.943, 7.466], [1.981, 1.981, 7.466], [-1.981, 1.981, 7.466], [-7.924, 9.905, 7.494], [-3.962, 5.943, 7.494], [-7.924, 5.943, 7.494], [0.0, 1.981, 7.494], [0.0, 5.943, 7.494], [-5.943, 7.924, 7.494], [-1.981, 3.962, 7.494], [-5.943, 3.962, 7.494], [-9.905, 7.924, 7.494], [1.981, 3.962, 7.494], [-7.924, 7.924, 9.465], [-3.962, 3.962, 9.465], [-3.962, 7.924, 9.465], [0.0, 0.0, 9.465], [0.0, 3.962, 9.465], [-5.943, 9.905, 9.465], [-1.981, 5.943, 9.465], [-5.943, 5.943, 9.465], [1.981, 1.981, 9.465], [-1.981, 1.981, 9.465], [-5.944, 9.906, 11.449], [-1.979, 5.935, 11.439], [-5.953, 5.946, 11.437], [1.99, 1.982, 11.439], [-1.982, 1.991, 11.438], [-7.913, 9.904, 11.476], [-3.97, 5.947, 11.505], [-7.937, 5.946, 11.475], [0.008, 1.979, 11.505], [0.0, 5.943, 11.459], [-5.946, 7.931, 11.489], [-1.981, 3.962, 11.44], [-5.95, 3.958, 11.5], [-9.905, 7.92, 11.491], [1.986, 3.968, 11.5], [-7.926, 7.925, 13.416], [-3.968, 3.96, 13.409], [-3.957, 7.929, 13.428], [-0.003, -0.003, 13.428], [0.011, 3.965, 13.409], [-5.944, 9.906, 13.55], [-1.935, 5.84, 13.461], [-6.044, 5.968, 13.447], [2.076, 1.964, 13.453], [-2.026, 2.076, 13.461], [-5.953, 9.91, 15.553], [-1.955, 6.012, 15.419], [-5.835, 5.969, 15.38], [1.872, 1.956, 15.396], [-2.005, 1.919, 15.418], [-8.045, 10.076, 15.949], [-3.907, 5.978, 15.292], [-7.775, 5.767, 15.964], [-0.057, 1.96, 15.294], [0.004, 5.94, 15.432], [-6.016, 7.95, 15.387], [-1.994, 3.972, 15.935], [-5.878, 3.999, 15.349], [-9.836, 7.902, 15.38], [1.934, 3.927, 15.38], [-6.594, 12.641, 18.36], [-13.283, 19.173, 18.374], [-11.925, 13.915, 18.313], [-4.011, 11.924, 18.524], [-14.594, 14.558, 18.427], [-9.251, 13.258, 18.458], [-5.961, 9.974, 18.584], [-12.604, 16.568, 18.386], [-7.247, 15.25, 18.378], [-8.537, 10.616, 18.123], [-15.289, 17.219, 18.142], [-9.932, 15.893, 18.136], [-9.731, 11.738, 20.722], [-4.441, 10.416, 20.788], [-11.06, 17.015, 20.724], [-7.1, 11.095, 20.765], [-13.701, 17.677, 20.723], [-12.374, 12.405, 20.719], [-5.12, 13.068, 20.745], [-15.686, 15.694, 20.74], [-10.402, 14.384, 20.728], [-7.759, 13.734, 20.89], [-6.431, 8.44, 20.916], [-13.045, 15.038, 20.871], [-7.543, 9.547, 23.206], [-14.146, 16.15, 23.206], [-8.863, 14.83, 23.206], [-6.222, 14.169, 23.206], [-16.788, 16.811, 23.206], [-11.505, 15.49, 23.206], [-8.203, 12.188, 23.206], [-14.806, 18.792, 23.206], [-13.486, 13.509, 23.206], [-5.562, 11.528, 23.206], [-12.165, 18.131, 23.206], [-10.844, 12.849, 23.206], [-6.662, 12.628, 25.561], [-13.266, 19.232, 25.561], [-11.945, 13.949, 25.561], [-4.021, 11.968, 25.561], [-14.586, 14.61, 25.561], [-9.304, 13.289, 25.561], [-6.002, 9.987, 25.561], [-12.605, 16.591, 25.561], [-7.322, 15.27, 25.561], [-8.643, 10.647, 25.561], [-15.247, 17.251, 25.561], [-9.964, 15.93, 25.561]]}, "structure_relaxed_by_DFT": {"cell_angstrom": [[3.962, 3.962, 0.0], [-11.886, 7.924, 0.0], [0.0, 0.0, 31.061]], "elements": ["K", "K", "K", "K", "K", "F", "F", "F", "F", "F", "Mg", "Mg", "Mg", "Mg", "Mg", "F", "F", "F", "F", "F", "F", "F", "F", "F", "F", "K", "K", "K", "K", "K", "F", "F", "F", "F", "F", "Mg", "Mg", "Mg", "Mg", "Mg", "F", "F", "F", "F", "F", "F", "F", "F", "F", "F", "K", "K", "K", "K", "K", "F", "F", "F", "F", "F", "Mg", "Mg", "Mg", "Mg", "Mg", "F", "F", "F", "F", "F", "F", "F", "F", "F", "F", "Al", "Al", "Al", "Al", "Al", "Al", "Al", "Al", "Al", "Sc", "Sc", "Sc", "Al", "Al", "Al", "Al", "Al", "Al", "Al", "Al", "Al", "Sc", "Sc", "Sc", "Al", "Al", "Al", "Al", "Al", "Al", "Al", "Al", "Al", "Sc", "Sc", "Sc", "Al", "Al", "Al", "Al", "Al", "Al", "Al", "Al", "Al", "Sc", "Sc", "Sc"], "positions_angstrom": [[-7.924, 7.924, 5.567], [-3.962, 3.962, 5.567], [-3.962, 7.924, 5.567], [-11.886, 7.924, 5.567], [0.0, 3.962, 5.567], [-5.943, 9.905, 5.5], [-1.981, 5.943, 5.5], [-5.943, 5.943, 5.5], [1.981, 1.981, 5.5], [-1.981, 1.981, 5.5], [-5.943, 9.906, 7.466], [-1.981, 5.943, 7.466], [-5.943, 5.943, 7.466], [1.981, 1.981, 7.466], [-1.981, 1.981, 7.466], [-7.924, 9.905, 7.494], [-3.962, 5.943, 7.494], [-7.924, 5.943, 7.494], [0.0, 1.981, 7.494], [0.0, 5.943, 7.494], [-5.943, 7.924, 7.494], [-1.981, 3.962, 7.494], [-5.943, 3.962, 7.494], [-9.905, 7.924, 7.494], [1.981, 3.962, 7.494], [-7.924, 7.924, 9.465], [-3.962, 3.962, 9.465], [-3.962, 7.924, 9.465], [0.0, 0.0, 9.465], [0.0, 3.962, 9.465], [-5.943, 9.905, 9.465], [-1.981, 5.943, 9.465], [-5.943, 5.943, 9.465], [1.981, 1.981, 9.465], [-1.981, 1.981, 9.465], [-5.942, 9.906, 11.462], [-1.98, 5.933, 11.442], [-5.951, 5.947, 11.442], [1.992, 1.979, 11.445], [-1.98, 1.991, 11.442], [-7.911, 9.903, 11.458], [-3.971, 5.948, 11.475], [-7.935, 5.946, 11.455], [0.011, 1.975, 11.477], [0.001, 5.943, 11.436], [-5.945, 7.932, 11.464], [-1.98, 3.962, 11.403], [-5.949, 3.959, 11.479], [-9.902, 7.918, 11.467], [1.989, 3.965, 11.48], [-7.921, 7.927, 13.422], [-3.964, 3.956, 13.412], [-3.95, 7.932, 13.435], [-0.005, -0.009, 13.44], [0.009, 3.967, 13.414], [-5.938, 9.904, 13.527], [-1.952, 5.827, 13.424], [-6.046, 5.983, 13.425], [2.084, 1.947, 13.433], [-2.006, 2.093, 13.424], [-5.925, 9.907, 15.554], [-1.949, 6.017, 15.394], [-5.82, 5.974, 15.365], [1.856, 1.948, 15.38], [-2.011, 1.909, 15.392], [-8.05, 10.095, 15.939], [-3.898, 5.98, 15.23], [-7.779, 5.759, 15.92], [-0.066, 1.952, 15.235], [0.003, 5.935, 15.283], [-6.013, 7.954, 15.33], [-1.995, 3.964, 15.903], [-5.878, 4.004, 15.261], [-9.824, 7.896, 15.324], [1.932, 3.919, 15.28], [-6.59, 12.65, 18.353], [-13.294, 19.183, 18.356], [-11.93, 13.914, 18.331], [-4.008, 11.92, 18.525], [-14.595, 14.56, 18.408], [-9.258, 13.252, 18.442], [-5.947, 9.99, 18.586], [-12.609, 16.569, 18.37], [-7.243, 15.246, 18.359], [-8.517, 10.612, 18.06], [-15.296, 17.222, 18.092], [-9.936, 15.889, 18.088], [-9.736, 11.741, 20.713], [-4.443, 10.417, 20.789], [-11.064, 17.021, 20.719], [-7.094, 11.102, 20.759], [-13.695, 17.686, 20.719], [-12.366, 12.41, 20.715], [-5.124, 13.065, 20.744], [-15.693, 15.685, 20.732], [-10.407, 14.378, 20.722], [-7.764, 13.735, 20.906], [-6.436, 8.444, 20.932], [-13.047, 15.044, 20.892], [-7.545, 9.546, 23.211], [-14.149, 16.15, 23.211], [-8.866, 14.829, 23.211], [-6.224, 14.169, 23.211], [-16.79, 16.81, 23.211], [-11.507, 15.49, 23.211], [-8.205, 12.188, 23.211], [-14.809, 18.791, 23.211], [-13.488, 13.508, 23.211], [-5.564, 11.527, 23.211], [-12.168, 18.131, 23.211], [-10.847, 12.848, 23.211], [-6.665, 12.628, 25.567], [-13.268, 19.232, 25.567], [-11.948, 13.949, 25.567], [-4.023, 11.968, 25.567], [-14.589, 14.609, 25.567], [-9.306, 13.288, 25.567], [-6.004, 9.987, 25.567], [-12.608, 16.59, 25.567], [-7.325, 15.269, 25.567], [-8.646, 10.647, 25.567], [-15.249, 17.25, 25.567], [-9.966, 15.93, 25.567]]}, "notes_on_the_results": {"warnings": ["The ceramic's top, from which the height is taken, is at its highest F, and 0.47 Å above the bare face's. Of the atoms in its outer 1 Å, 3 of 10 F have risen by 0.43 to 0.47 Å, 1 of 5 Mg has risen by 0.19 Å and 7 of 10 F have sunk by 0.14 to 0.24 Å. The rest have kept their heights within 0.1 Å."]}, "run_times": ["search of a film's placings with PET-MAD (123 atoms): 109 s on 16 vCPUs (Intel Xeon).", "r²SCAN+rVV10 relaxation of a slab, 5 runs (48 to 123 atoms): 49 to 207 s each on 16 vCPUs (AMD EPYC, Intel Xeon).", "r²SCAN+rVV10 levels of a slab (123 atoms): 80 s on 16 vCPUs (Intel Xeon)."]}